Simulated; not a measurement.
{"formula": "Zn4Se3S", "space_group": "R3m", "property": "electric field gradients and quadrupole couplings", "method": {"name": "r²SCAN", "program": "dft", "known_error": "In our tests on 74 crystals, 83 quadrupole couplings of various elements lay typically 10% from the measured ones, and within 25% four times in five, though small ones can be far off."}, "notes": ["The gradients are for atoms at rest. Vzz is the tensor's principal value of largest size. A coupling is the size of eQVzz/h, for the isotope's tabulated quadrupole moment Q (Stone, IAEA, INDC(NDS)-0833, 2021). A site's number counts its element's sites in the structure's order.", "The remaining notes are on the crystal's structure and ground state.", "The gap in r²SCAN is typically 20 to 30% too narrow, by our tests."], "values": {"sites": {"Zn1": {"Vzz_1e21_V_per_m2": -0.75, "asymmetry": 0.0, "Vzz_axis": "along c (towards a neighbouring S)", "isotope": "67Zn", "quadrupole_coupling_size_MHz": 2.22, "highest_NQR_line_MHz": 0.666}, "Zn2": {"Vzz_1e21_V_per_m2": 0.178, "asymmetry": 0.0, "Vzz_axis": "along c (towards a neighbouring Se)", "isotope": "67Zn", "quadrupole_coupling_size_MHz": 0.525, "highest_NQR_line_MHz": 0.157}, "Zn3": {"Vzz_1e21_V_per_m2": 0.189, "asymmetry": 0.0, "Vzz_axis": "along c (towards a neighbouring Se)", "isotope": "67Zn", "quadrupole_coupling_size_MHz": 0.559, "highest_NQR_line_MHz": 0.168}, "Zn4": {"Vzz_1e21_V_per_m2": 0.2, "asymmetry": 0.0, "Vzz_axis": "along c (towards a neighbouring Se)", "isotope": "67Zn", "quadrupole_coupling_size_MHz": 0.59, "highest_NQR_line_MHz": 0.177}, "Se1": {"Vzz_1e21_V_per_m2": 1.46, "asymmetry": 0.0}, "Se2": {"Vzz_1e21_V_per_m2": 1.47, "asymmetry": 0.0}, "Se3": {"Vzz_1e21_V_per_m2": 1.23, "asymmetry": 0.0}, "S": {"Vzz_1e21_V_per_m2": -1.64, "asymmetry": 0.0, "isotope": "33S", "quadrupole_coupling_size_MHz": 2.75, "highest_NQR_line_MHz": 1.37}}}, "structure": {"cell": {"a": 3.957, "c": 38.791}, "sites": [["Zn", "3a", 0, 0, 0], ["Zn", "3a", 0, 0, 0.2482], ["Zn", "3a", 0, 0, 0.4966], ["Zn", "3a", 0, 0, 0.7448], ["Se", "3a", 0, 0, 0.3114], ["Se", "3a", 0, 0, 0.5598], ["Se", "3a", 0, 0, 0.8082], ["S", "3a", 0, 0, 0.0602]], "relaxed_in": "r²SCAN", "starting_structure": "a calculated one from the Alexandria database"}, "ground_state": {"method": "r²SCAN", "program": "dft", "energy_above_hull_meV_per_atom": 9, "magnetic_order": "none"}, "run_times": {"this_property": ["r²SCAN single point with electric field gradients (8 atoms, 256 k-points): 9 s on 4 vCPUs (AMD EPYC)."]}}